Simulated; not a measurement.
{"formula": "NaMn2H2Si3BO11", "space_group": "P-1", "property": "band gap", "method": {"name": "HSE06, without phonons or spin–orbit coupling", "program": "dft", "known_error": "We have no test on such salts of divalent manganese, and in our tests on ten ionic halides without moments, to which it gave 4 to 6 eV, HSE06 was 1.1 to 2.6 eV narrower than the measured band gap."}, "notes": ["Excitations within a partly filled d shell can absorb light far below this gap.", "Coordinates of k are in the reciprocal axes of the conventional cell.", "The remaining notes are on the crystal's structure and ground state.", "r²SCAN+U can choose the wrong magnetic order, or give one to a crystal that really has none."], "caution": "The crystal's structure or ground state is in some doubt; see the notes after the results.", "values": {"band_gap_eV": 4.54, "gap_type": "direct", "valence_top_at": "Γ", "conduction_bottom_at": "Γ", "least_direct_gap_eV": 4.54, "sizes_of_the_largest_moments_within_atomic_spheres_μB": {"Mn": 4.29}}, "structure": {"cell": {"a": 6.846, "b": 7.55, "c": 8.886, "alpha": 100.02, "beta": 103.27, "gamma": 102.75}, "sites": [["Na", "2i", 0.1186, 0.3503, 0.1853], ["Mn", "2i", 0.1314, 0.8766, 0.6113], ["Mn", "2i", 0.3764, 0.1305, 0.4036], ["H", "2i", 0.2938, 0.8643, 0.925], ["H", "2i", 0.4756, 0.212, 0.19], ["Si", "2i", 0.01, 0.7368, 0.2247], ["Si", "2i", 0.2701, 0.4733, 0.6165], ["Si", "2i", 0.455, 0.7414, 0.2134], ["B", "2i", 0.2887, 0.1311, 0.9712], ["O", "2i", 0.0793, 0.9199, 0.369], ["O", "2i", 0.0958, 0.4477, 0.7184], ["O", "2i", 0.1399, 0.2365, 0.9321], ["O", "2i", 0.1847, 0.3155, 0.4505], ["O", "2i", 0.2018, 0.9329, 0.8756], ["O", "2i", 0.2013, 0.6769, 0.1686], ["O", "2i", 0.3326, 0.1358, 0.1432], ["O", "2i", 0.3266, 0.6868, 0.6021], ["O", "2i", 0.4433, 0.0782, 0.6384], ["O", "2i", 0.4783, 0.4371, 0.7302], ["O", "2i", 0.4896, 0.2178, 0.9462]], "relaxed_in": "r²SCAN+U (U = 1.7 eV on Mn)", "starting_structure": "a calculated one from the Materials Project"}, "ground_state": {"method": "r²SCAN+U", "program": "dft", "energy_above_hull_meV_per_atom": 0, "band_gap_eV": 3.48, "magnetic_order": "ferromagnetic", "kind_of_order_is_decided_in_this_method": false}, "notes_on_the_results": {"notes": ["Both edges belong to the majority spin.", "The valence bands are as high at the zone-boundary point k = (0, 0, 0.5), to within 0.01 eV.", "The remaining notes are on the crystal's structure and ground state.", "The magnetic order is undecided, since the lowest states are too close to rank with confidence.", "The gap depends on the order: in r²SCAN+U and on the same k-points, another state, with opposed spins and no net moment, has a gap that is 0.23 eV wider."]}, "run_times": {"this_property": ["HSE06 single point with band energies (40 atoms, 18 k-points, bands at 6 k-points, spin-polarised): 96 s on 16 vCPUs (AMD EPYC)."]}}